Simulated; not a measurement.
{"formula": "Ag4InF8", "space_group": "R-3m", "property": "relaxed structure and formation energy", "method": {"name": "r²SCAN", "program": "dft", "known_error": "On oxides and halides in our tests, it missed measured formation enthalpies by 0.07 eV per atom and volumes by 1% on average. Its competing phases and elements may have used any of our builds. Put on one zero, their energies agreed within 0.13 meV per atom in nine of ten, but about one magnetic run in fifty ended in another state."}, "notes": ["A learned potential took the relaxation's first steps, and DFT finished it. No distortion of lower symmetry was looked for, except any that an order of spins or orbitals brings, so the crystal may be unstable against one.", "The hull is built from a list of measured and predicted phases of these elements, in the same method. Most of those were relaxed by a learned potential and then loosely by DFT, which in a few left the potential's cell as it was.", "In our tests the cohesive energies of 22 transition metals missed by 0.4 eV per atom on average, and a compound carries its elements' errors in proportion.", "The states at the Fermi level are averaged over about 0.1 eV.", "A label such as Ag1 counts that element's sites, in the structure's order.", "The formation energy is relative to fcc Ag, tetragonal In and F₂ molecules.", "Our list of phases has no other structure of this formula, so none was compared.", "Without a U, r²SCAN can turn an insulating oxide or halide with moments into a metal.", "r²SCAN can give a metal moments that are too large, or that the real one lacks, and can choose the wrong order."], "caution": "Some of these results are doubtful; see the notes after them.", "values": {"formation_energy_eV_per_atom": -1.596, "energy_above_hull_meV_per_atom": 127, "cohesive_energy_eV_per_atom": 3.2, "band_gap_eV": 0.0, "states_at_fermi_level_per_eV_per_atom": 0.43, "unenhanced_sommerfeld_coefficient_mJ_per_K2_per_mol_of_atoms": 1.03, "density_g_per_cm3": 5.19, "volume_Å3_per_atom": 17.2, "magnetic_order": "ferromagnetic", "kind_of_order_is_decided_in_this_method": false, "net_moment_μB_per_formula_unit": 1.0, "dimensions_of_bonding": 3, "is_polar": false, "nearest_neighbours_Å": {"In–F": 2.11, "Ag–F": 2.18}, "neighbours": {"Ag1": "6 F at 2.71 Å [AgF₆ octahedron]", "Ag2": "6 F (2 at 2.18 and 4 at 2.42 Å) [AgF₆ octahedron, uneven bonds, angles 75 to 105°]", "In": "6 F at 2.11 Å [InF₆ octahedron]", "F1": "3 Ag at 2.18 Å", "F2": "1 In at 2.11 Å and 3 Ag (2 at 2.42 and 1 at 2.71 Å)"}, "shortest_distances_of_other_pairs_Å": {"Ag–Ag": 3.38, "Ag–In": 3.43}, "lowest_mixture_of_other_formulas": [{"formula": "Ag2InF5", "space_group": "Pnma", "share_of_atoms": 0.615, "formation_energy_eV_per_atom": -2.009, "structure_is_from": "Alexandria"}, {"formula": "Ag3F4", "space_group": "I-42d", "share_of_atoms": 0.269, "formation_energy_eV_per_atom": -1.241, "structure_is_by_analogy": true}, {"formula": "AgF2", "space_group": "Pbca", "share_of_atoms": 0.115, "formation_energy_eV_per_atom": -1.328, "structure_is_from": "the Materials Project"}], "energy_above_that_mixture_meV_per_atom": 127}, "structure": {"cell": {"a": 6.762, "c": 16.941}, "sites": [["Ag", "3a", 0, 0, 0], ["Ag", "9e", 0.5, 0, 0], ["In", "3b", 0, 0, 0.5], ["F", "6c", 0, 0, 0.2765], ["F", "18h", 0.1447, 0.8553, 0.5737]], "relaxed_in": "r²SCAN", "before_relaxation": {"source": "a calculated one from the Alexandria database", "space_group": "R-3m", "cell": {"a": 6.964, "c": 17.099}, "sites": [["Ag", "3a", 0, 0, 0], ["Ag", "9e", 0.5, 0, 0], ["In", "3b", 0, 0, 0.5], ["F", "6c", 0, 0, 0.2788], ["F", "18h", 0.1428, 0.8572, 0.574]]}}, "notes_on_the_results": {"notes": ["In a separate calculation of its elastic constants at 0 K, a strain lowered the structure's energy, so it came out mechanically unstable. These values are for it undistorted.", "Through its 6 F, Ag1 shares edges with 6 Ag, and corners with 6 In. Through its 6 F, Ag2 shares edges with 6 Ag and 2 In. Through its 6 F, In shares edges with 6 Ag, and corners with 6 Ag.", "The magnetic order is undecided, since the lowest states are too close to rank with confidence.", "Its Fermi level lies about 0.2 eV below a gap of about 1.0 eV, with 1 hole between them for every 13 atoms."]}, "run_times": {"relaxation_and_ground_state": ["The learned potential PET-MAD, first guess at the structure, which DFT may not use (13 atoms): 9 s on 4 vCPUs (AMD EPYC).", "r²SCAN single point, 6 runs (13 atoms): from 8 s (108 k-points, light settings) to 13 s (128 k-points, spin-polarised, light settings) on 4 vCPUs (AMD EPYC), summing to 70 s.", "r²SCAN single point, 9 runs (spin-polarised, light settings): from 6 s (26 atoms, 49 k-points) to 54 s (52 atoms, 64 k-points) on 16 vCPUs (AMD EPYC), summing to 2.5 min.", "r²SCAN relaxation, 5 runs (spin-polarised): from 11 s (13 atoms, 432 k-points, 2 steps) to 26 s (13 atoms, 6×6×6 k-mesh, 7 steps) on 16 vCPUs (AMD EPYC), summing to 95 s.", "r²SCAN single point with band energies, 2 runs (13 atoms, 8×8×8 k-mesh, spin-polarised): 13 s (bands at 13 k-points) and 20 s (bands at 111 k-points) on 16 vCPUs (AMD EPYC).", "Together these used 79 vCPU-minutes."]}}